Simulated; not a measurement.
{"formula": "LuCrO4", "space_group": "I4_122", "property": "relaxed structure and formation energy", "method": {"name": "r²SCAN+U (U = 1 eV on Cr)", "program": "dft", "known_error": "On oxides and halides with a U in our tests, it missed measured formation enthalpies by 0.03 eV per atom and volumes by 1% on average. Its competing phases and elements may have used any of our builds. Put on one zero, their energies agreed within 0.13 meV per atom in nine of ten, but about one magnetic run in fifty ended in another state."}, "notes": ["A learned potential took the relaxation's first steps, and DFT finished it. No distortion of lower symmetry was looked for, except any that an order of spins or orbitals brings, so the crystal may be unstable against one.", "The hull is built from a list of measured and predicted phases of these elements, in the same method. Most of those were relaxed by a learned potential and then loosely by DFT, which in a few left the potential's cell as it was.", "The energies of the metals with a U, and of O₂, F₂ and Cl₂, each have a shift that is fitted to measured formation enthalpies.", "The formation energy is relative to hcp Lu (ferromagnetic in r²SCAN, unlike the real metal; the moments lower that metal by about 25 meV per Lu atom), Cr's fitted energy and O₂'s fitted energy.", "r²SCAN+U can choose the wrong magnetic order, or give one to a crystal that really has none.", "With a U, an order of the d orbitals can distort a crystal far more than it really does."], "caution": "Some of these results are doubtful; see the notes after them.", "values": {"formation_energy_eV_per_atom": -2.751, "energy_above_hull_meV_per_atom": 0, "band_gap_eV": 0.38, "gap_is_direct": false, "least_direct_gap_eV": 0.62, "density_g_per_cm3": 6.39, "volume_Å3_per_atom": 12.61, "magnetic_order": "ferromagnetic", "kind_of_order_is_decided_in_this_method": true, "net_moment_μB_per_formula_unit": 1.0, "dimensions_of_bonding": 3, "is_polar": false, "nearest_neighbours_Å": {"Cr–O": 1.69, "Lu–O": 2.25}, "neighbours": {"Lu": "8 O (4 at 2.25 and 4 at 2.39 Å)", "Cr": "4 O at 1.69 Å [CrO₄ tetrahedron, angles 100 to 116°]", "O": "1 Cr at 1.69 Å and 2 Lu at 2.25 and 2.39 Å"}, "shortest_distances_of_other_pairs_Å": {"Lu–Cr": 3.09, "Lu–Lu": 3.83, "Cr–Cr": 3.83}, "lowest_mixture_of_other_formulas": [{"formula": "Lu2Cr3O12", "space_group": "Fddd", "share_of_atoms": 0.567, "formation_energy_eV_per_atom": -2.364, "structure_is_by_analogy": true}, {"formula": "LuCrO3", "space_group": "Pnma", "share_of_atoms": 0.222, "formation_energy_eV_per_atom": -3.195, "structure_is_from": "the Materials Project"}, {"formula": "Lu5Cr2O12", "space_group": "C2", "share_of_atoms": 0.211, "formation_energy_eV_per_atom": -3.289, "structure_is_by_analogy": true}], "energy_above_that_mixture_meV_per_atom": -7}, "measured": ["Measured at an unlisted temperature, in space group I4_1/amd: a = 7.019 Å and c = 6.190 Å (Tezuka et al., Journal of Materials Chemistry 12, 1189, 2002; COD 7222222). The relaxed volume is 0.8% smaller. The relaxed crystal is less symmetric than the measured one: its atoms are displaced by up to 0.07 Å.", "The measured magnetic order is antiferromagnetic, down to 1.8 K, by magnetic susceptibility (Tezuka et al., Journal of Materials Chemistry, 2002).", "The measured Néel temperature is 9.1 K, by magnetic susceptibility (Tezuka et al., Journal of Materials Chemistry, 2002).", "A real order can be non-collinear, or repeat over a longer distance than any of the few arrangements that are calculated.", "Measured on LuCrO4 (I41/amd): volume 12.76 Å³/atom (diffraction).", "Measured on LuCrO4 (I41/amd): volume 12.71 Å³/atom (diffraction)."], "structure": {"cell": {"a": 7.002, "c": 6.172}, "sites": [["Lu", "4a", 0, 0, 0], ["Cr", "4b", 0, 0, 0.5], ["O", "16g", 0.0044, 0.6856, 0.9259]], "relaxed_in": "r²SCAN+U (U = 1 eV on Cr)", "before_relaxation": {"source": "a measured one from the Crystallography Open Database", "space_group": "I4_1/amd", "origin_choice": 2, "cell": {"a": 7.019, "c": 6.19}, "sites": [["Lu", "4a", 0, 0.75, 0.125], ["Cr", "4b", 0, 0.25, 0.375], ["O", "16h", 0, 0.07, 0.206]]}}, "notes_on_the_results": {"notes": ["The crystal's structure is within 0.1 Å of space group I4_1/amd.", "The crystal's relaxation began in space group I4_1/amd with 12 atoms in the primitive cell, and didn't keep that symmetry.", "Through its 8 O, Lu shares edges with 4 Lu and 2 Cr, and corners with 4 Cr. Through its 4 O, Cr shares edges with 2 Lu, and corners with 4 Lu.", "Learned potentials relaxed some other structures of this formula and put them higher, and DFT didn't calculate them, so one may still be lower.", "Occupations of the d shells' natural orbitals, out of 1 for each spin, with U = 1 eV on Cr: Cr, majority 0.95, 0.46, 0.42, 0.41, 0.38 and minority 0.38, 0.36 × 2, 0.32, 0.25.", "The electrons with a U may settle in several states, and this is the lowest that a search found in this cell. The orbitals with a U have less symmetry than the starting structure, and the atoms were free to follow.", "The band gap is indirect, from a point near k = (0.5, 0.5, 0.43) to a point near k = (0.25, 0.25, 0). Both edges of the gap belong to the majority spin. The least direct gap within one spin lies at a point near k = (0.37, 0.33, 0.19). Here k is in the reciprocal axes of the conventional cell.", "In our tests on oxides of tetravalent or pentavalent Cr, so narrow a gap in r²SCAN with a U was typically a quarter of HSE06's. So it may be several times too narrow, though the only one that we could set against measurement was too wide."]}, "run_times": {"relaxation_and_ground_state": ["r²SCAN+U single point, 18 runs: from 7 s (12 atoms, 72 k-points, light settings) to 44 s (24 atoms, 48 k-points, spin-polarised, light settings) on 4 vCPUs, summing to 5.2 min.", "r²SCAN+U single point, 6 runs (spin-polarised, light settings): from 16 s (24 atoms, 64 k-points) to 29 s (48 atoms, 24 k-points) on 16 vCPUs (AMD EPYC), summing to 2.0 min.", "r²SCAN+U search for the lowest filling of the orbitals, 3 runs (12 atoms, 3×3×3 k-mesh, spin-polarised, light settings): 13 to 98 s each on 4 vCPUs (AMD EPYC), summing to 3.2 min.", "r²SCAN+U relaxation, 5 runs (spin-polarised): from 9 s (12 atoms, 5×5×5 k-mesh, 2 steps) to 61 s (24 atoms, 128 k-points, 5 steps) on 16 vCPUs (AMD EPYC), summing to 1.8 min.", "r²SCAN+U single point with band energies, 2 runs (12 atoms, 256 k-points, spin-polarised): 14 s (bands at 39 k-points) and 20 s (bands at 96 k-points) on 16 vCPUs (AMD EPYC).", "r²SCAN+U single point with band energies (12 atoms, 256 k-points, bands at 10 k-points, spin-polarised): 29 s on 4 vCPUs (AMD EPYC).", "Together these used 1.8 vCPU-hours."]}}